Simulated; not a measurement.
{"material": "amorphous SiO₂/largely crystalline HfO₂ with an oxide layer of P, at 10.9×10¹⁴ cations/cm²", "family": "thinner and thicker dipole layers between amorphous silica and largely crystalline hafnia", "design": {"dopant": "P", "codopant": null, "share": 50, "cations": 12}, "added_cations_1e14_per_cm2": {"P": 10.88}, "method": "Learned potentials made this structure. NEP89 quenched the two films, and PET-MAD relaxed them, and then, with every mass set to 25 u, melted the middle of the stack at 5000 K, held it at 3200 K for 4.5 ps, cooled it to 1400 K in 9 ps and then to 100 K, and relaxed it. r²SCAN at 500 eV (PAW, Γ point, dipole correction) then relaxed it for up to 12 steps, towards 0.12 eV/Å. Atoms tagged 0 stayed where the potentials put them, and those tagged 2 moved as one body. The undoped stacks' and crystalline oxides' values were calculated beforehand in the DFT code, with the same PAW files. A threshold shift is the vacuum step of a blank, which is the same stack with a layer of HfO₂, less this stack's. In trials with P alone, at eight cations a cell, no chain of bonds joined the silica to the hafnia in 3 of 16 cells. The shift of such a cell is that of two separate faces with the oxide between them, and not of a bonded gate stack. The blank's layer has as many cations as this one. What HSE06 adds to the blank is taken from a blank with eight. No cell was tested for whether bonds still join the silica to the hafnia.", "check_against_measurements": "At this dose the method failed its check. With La, Al and Y, mean shifts from the blank were 0.37 V off, where predicting no shift gives 0.29, though the three came out in the measured order. From the stack with no layer, which wasn't the check's zero, they were 0.20 V off. The measured values were interpolated or scaled from other doses, and the other elements and quantities are unchecked at this one. No measured shift was compared for P.", "limits": "There is no silicon channel, gate metal or fixed charge, and the layer was put at the interface by hand. The potentials have no explicit long-range electrostatics. PET-MAD's energies favour large dipoles more than r²SCAN's do, so it probably exaggerates differences between layers. The slab's free faces can set its gap. The melt's height is fixed by an assumed volume for each oxide, which the added thickness mostly repeats.", "note": "This is one small glass. Its step scatters from glass to glass by 0.6 to 1.2 V, depending on the layer, so only the mean of many is a prediction. A state's shares are as the DFT code divides it among the atoms, and another division would give other shares.", "zero_of_the_shifts": "The blank only adds HfO₂ to HfO₂, which should shift nothing, yet its vacuum step lies 0.41 ± 0.05 V from that of the stack with no layer, for an unknown cause. So the zero of these shifts is unsure by about that much, and those from the blank were mostly more negative than the measured ones.", "threshold_shift_of_all_cells_V": {"mean": -1.039, "standard_error": 0.156, "cells": 119, "mean_from_the_stack_with_no_layer": -0.634}, "left_out_of_the_mean_because": "the gap was under 0.2 eV", "r2SCAN": {"vacuum_step_hafnia_less_silica_eV": 1.296, "slab_gap_eV": 0.015, "highest_filled_state_shares": {"O": 0.94, "Si": 0.0, "Hf": 0.05, "P": 0.01}, "lowest_empty_state_shares": {"O": 0.36, "Si": 0.64, "Hf": 0.0, "P": 0.0}, "threshold_shift_V": -3.24, "largest_force_left_eV_per_angstrom": 1.001, "dopants": {"P": {"effective_coordination_number": 3.82, "oxygen_bond_angstrom": 1.534, "share_of_its_oxygens_on_Si": 0.12, "share_of_its_oxygens_on_Hf": 0.5}}, "Si_O_Si_bridges": 45, "oxygens_on_one_Si": 5, "O_O_bonds": 0}, "structure_from_the_learned_potentials": {"cell_angstrom": [10.5, 10.5, 32.0], "elements": "O O O O O Si Si O O O O O O O Si O O Si O O O Si Si Si Si O O Si O O O Si O Si O O O O O O O Si O O O Si O Si O O Si Si O O Si O Si O O Si Si O O O Si O Si O O Si O Si Hf Hf Hf Hf Hf O O O O Hf O O Hf O Hf Hf Hf O O O O Hf O Hf O O O O O O O O O O O O O O O Hf Hf O Hf O Hf O O O Hf O Hf O O O O Hf O Hf O Hf Hf Hf O O O O O O O O O Hf O P P O P P O O P O O O O O O O O P O O O O P O O O O O O O P O O P O O O P O P O P", "tags": "111011110011111000011110100010110000011011011000010000010010110001100001212121212122212122111222111222212211211212212212111122111111212212212211111111111111111111111111111111111111111111", "positions_angstrom": [[0.293, 3.622, 17.847], [2.783, 7.792, 10.434], [1.902, 4.991, 10.06], [6.349, 4.383, 5.635], [6.796, 9.119, 9.041], [4.088, 7.882, 11.434], [1.119, 5.142, 11.503], [5.095, 6.624, 11.378], [3.03, 7.819, 5.988], [0.044, 4.913, 8.366], [1.292, 2.051, 9.643], [9.06, 4.515, 13.622], [4.928, 9.231, 11.063], [7.56, 5.507, 11.545], [1.39, 2.44, 12.596], [4.617, 9.996, 6.156], [5.6, 1.878, 5.642], [1.66, 4.864, 8.422], [2.139, 3.711, 7.39], [1.37, 6.523, 12.442], [7.268, 8.178, 11.334], [6.711, 2.101, 11.43], [2.52, 8.928, 9.316], [7.954, 4.515, 5.9], [6.674, 6.689, 10.959], [3.749, 8.804, 8.337], [10.024, 2.492, 7.321], [2.183, 3.877, 5.769], [6.285, 2.755, 9.998], [4.959, 3.397, 7.715], [0.004, 1.99, 11.852], [8.635, 4.438, 12.07], [3.728, 3.622, 5.339], [8.817, 10.15, 6.036], [9.662, 0.844, 5.304], [1.021, 2.878, 5.174], [1.15, 9.013, 8.334], [6.918, 0.476, 11.122], [6.619, 6.542, 9.319], [2.187, 6.271, 7.827], [10.028, 4.903, 11.307], [2.617, 1.378, 10.33], [5.723, 0.973, 8.114], [10.018, 0.159, 9.951], [2.485, 10.306, 10.106], [6.803, 7.678, 8.187], [1.872, 5.429, 5.36], [10.202, 9.527, 8.818], [5.679, 7.827, 7.018], [2.593, 1.598, 11.928], [5.149, 3.364, 6.087], [10.038, 2.383, 5.694], [9.385, 9.998, 7.537], [8.171, 4.303, 7.515], [5.798, 0.552, 6.532], [3.862, 2.041, 9.633], [9.48, 3.697, 8.263], [8.848, 3.365, 5.154], [8.025, 2.941, 11.876], [4.233, 8.568, 6.823], [6.511, 9.462, 10.643], [9.282, 2.826, 9.624], [7.244, 10.468, 6.153], [8.555, 5.945, 5.383], [9.135, 7.288, 6.102], [1.714, 3.995, 12.445], [5.238, 2.313, 8.869], [8.223, 7.359, 7.461], [0.26, 7.228, 6.28], [1.817, 6.752, 6.316], [8.934, 8.699, 5.301], [10.317, 1.754, 10.268], [0.981, 1.288, 26.41], [5.005, 5.008, 22.675], [3.576, 3.038, 25.325], [10.017, 8.14, 22.537], [8.824, 6.538, 25.302], [4.034, 1.18, 21.141], [2.459, 4.787, 25.03], [0.716, 3.333, 22.055], [7.704, 4.789, 25.017], [2.623, 2.84, 21.538], [4.946, 3.042, 26.799], [7.388, 10.032, 26.835], [6.24, 1.287, 26.421], [2.25, 10.082, 19.174], [3.576, 6.54, 25.322], [5.206, 1.139, 22.754], [8.822, 10.038, 25.301], [2.133, 3.036, 26.846], [1.457, 9.365, 16.736], [3.696, 6.709, 23.237], [10.329, 9.818, 18.484], [6.241, 4.788, 26.419], [10.191, 3.038, 26.777], [0.985, 4.786, 26.412], [7.631, 2.095, 20.264], [6.355, 10.098, 22.86], [1.686, 1.024, 22.24], [4.986, 1.294, 24.84], [4.986, 8.288, 24.838], [7.39, 6.538, 26.833], [2.131, 6.538, 26.839], [4.009, 7.203, 18.409], [7.705, 8.288, 25.014], [10.233, 1.292, 24.82], [3.956, 2.899, 23.199], [8.999, 2.927, 23.248], [10.234, 8.292, 24.822], [6.538, 8.286, 21.031], [2.264, 5.912, 19.649], [6.242, 8.286, 26.417], [8.778, 0.697, 19.287], [7.389, 3.039, 26.835], [0.985, 8.289, 26.41], [6.206, 6.503, 23.071], [3.574, 10.041, 25.322], [4.945, 10.041, 26.794], [2.862, 3.059, 19.529], [2.13, 10.039, 26.843], [2.763, 10.044, 21.304], [8.964, 6.536, 23.232], [5.604, 5.929, 19.055], [9.413, 10.018, 23.121], [10.192, 6.539, 26.776], [4.945, 6.54, 26.798], [1.332, 8.635, 21.778], [5.365, 8.28, 22.693], [9.012, 8.029, 20.747], [2.53, 6.701, 21.552], [4.961, 5.908, 20.807], [9.835, 4.74, 22.619], [8.822, 3.039, 25.302], [10.242, 1.386, 22.628], [2.458, 1.29, 25.027], [10.233, 4.786, 24.824], [3.751, 8.807, 15.646], [2.46, 8.292, 25.029], [4.984, 4.793, 24.839], [3.819, 10.08, 23.18], [10.189, 10.044, 26.776], [7.704, 1.288, 25.024], [3.059, 4.75, 21.88], [3.554, 4.642, 16.058], [0.686, 6.243, 22.187], [1.233, 9.356, 18.333], [0.697, 0.941, 14.934], [10.329, 5.697, 15.454], [5.618, 2.99, 14.061], [2.574, 6.674, 18.385], [5.399, 5.532, 15.881], [8.475, 4.382, 21.131], [7.28, 3.526, 20.673], [8.995, 1.804, 17.619], [1.429, 7.818, 18.549], [6.668, 4.25, 19.48], [3.847, 8.35, 21.217], [5.557, 2.409, 12.55], [10.067, 0.203, 14.407], [0.6, 1.536, 16.38], [6.234, 3.378, 21.855], [2.365, 9.176, 15.48], [6.276, 4.469, 13.767], [2.313, 5.979, 17.063], [3.403, 7.872, 12.917], [7.695, 9.546, 19.25], [3.826, 2.961, 18.322], [7.307, 7.086, 19.036], [2.848, 5.878, 14.403], [7.804, 5.178, 15.656], [1.202, 2.212, 14.17], [9.423, 3.29, 15.687], [4.895, 1.97, 18.435], [6.471, 2.187, 14.924], [9.248, 4.779, 15.146], [1.57, 8.104, 14.509], [4.399, 4.487, 18.045], [7.654, 8.214, 20.034], [2.079, 0.092, 14.834], [9.954, 0.884, 20.747], [4.195, 3.369, 14.486], [10.092, 2.668, 17.012], [3.002, 2.95, 16.977], [6.498, 5.66, 14.816], [6.701, 6.918, 14.109], [2.311, 7.01, 13.619]]}, "structure_after_r2SCAN": {"cell_angstrom": [10.5, 10.5, 32.0], "elements": "O O O O O Si Si O O O O O O O Si O O Si O O O Si Si Si Si O O Si O O O Si O Si O O O O O O O Si O O O Si O Si O O Si Si O O Si O Si O O Si Si O O O Si O Si O O Si O Si Hf Hf Hf Hf Hf O O O O Hf O O Hf O Hf Hf Hf O O O O Hf O Hf O O O O O O O O O O O O O O O Hf Hf O Hf O Hf O O O Hf O Hf O O O O Hf O Hf O Hf Hf Hf O O O O O O O O O Hf O P P O P P O O P O O O O O O O O P O O O O P O O O O O O O P O O P O O O P O P O P", "tags": "111011110011111000011110100010110000011011011000010000010010110001100001212121212122212122111222111222212211211212212212111122111111212212212211111111111111111111111111111111111111111111", "positions_angstrom": [[-0.292, 2.865, 17.884], [2.755, 7.771, 10.417], [1.868, 4.899, 10.062], [6.349, 4.383, 5.635], [6.772, 9.077, 9.058], [4.059, 7.774, 11.421], [1.059, 4.991, 11.504], [5.044, 6.506, 11.274], [3.03, 7.819, 5.988], [0.044, 4.913, 8.366], [1.285, 2.049, 9.636], [8.897, 4.362, 13.681], [4.919, 9.126, 11.105], [7.48, 5.357, 11.527], [1.351, 2.301, 12.632], [4.617, 9.996, 6.156], [5.6, 1.878, 5.642], [1.66, 4.864, 8.422], [2.139, 3.711, 7.39], [1.353, 6.383, 12.354], [7.235, 8.037, 11.33], [6.699, 1.958, 11.378], [2.51, 8.918, 9.308], [7.954, 4.515, 5.9], [6.638, 6.561, 10.916], [3.749, 8.804, 8.337], [10.024, 2.492, 7.321], [2.183, 3.877, 5.769], [6.314, 2.69, 9.97], [4.959, 3.397, 7.715], [-0.028, 1.937, 11.838], [8.557, 4.307, 12.111], [3.728, 3.622, 5.339], [8.817, 10.15, 6.036], [9.662, 0.844, 5.304], [1.021, 2.878, 5.174], [1.15, 9.013, 8.334], [6.946, 0.355, 11.071], [6.627, 6.485, 9.267], [2.187, 6.271, 7.827], [9.958, 4.773, 11.358], [2.606, 1.371, 10.319], [5.723, 0.973, 8.114], [10.001, 0.173, 9.928], [2.526, 10.307, 10.06], [6.803, 7.678, 8.187], [1.872, 5.429, 5.36], [10.202, 9.527, 8.818], [5.679, 7.827, 7.018], [2.56, 1.512, 11.92], [5.149, 3.364, 6.087], [10.038, 2.383, 5.694], [9.385, 9.998, 7.537], [8.171, 4.303, 7.515], [5.798, 0.552, 6.532], [3.848, 2.06, 9.632], [9.48, 3.697, 8.263], [8.848, 3.365, 5.154], [7.976, 2.799, 11.888], [4.233, 8.568, 6.823], [6.499, 9.344, 10.673], [9.27, 2.823, 9.613], [7.244, 10.468, 6.153], [8.555, 5.945, 5.383], [9.135, 7.288, 6.102], [1.643, 3.864, 12.476], [5.225, 2.305, 8.869], [8.223, 7.359, 7.461], [0.26, 7.228, 6.28], [1.817, 6.752, 6.316], [8.934, 8.699, 5.301], [10.307, 1.746, 10.254], [0.437, 0.059, 26.136], [4.382, 3.755, 22.41], [3.031, 1.809, 25.051], [9.437, 6.93, 22.281], [8.28, 5.309, 25.028], [3.456, -0.022, 20.861], [1.915, 3.558, 24.756], [0.161, 2.107, 21.762], [7.16, 3.56, 24.743], [2.059, 1.636, 21.226], [4.402, 1.813, 26.525], [6.844, 8.804, 26.561], [5.696, 0.058, 26.147], [1.537, 9.12, 19.065], [3.032, 5.311, 25.048], [4.608, -0.149, 22.486], [8.278, 8.809, 25.027], [1.588, 1.807, 26.572], [1.011, 8.912, 16.585], [3.17, 5.501, 22.976], [9.666, 8.896, 18.138], [5.697, 3.559, 26.145], [9.646, 1.809, 26.503], [0.441, 3.557, 26.138], [7.005, 1.249, 19.726], [5.783, 8.802, 22.365], [1.093, -0.175, 21.969], [4.441, 0.065, 24.566], [4.442, 7.059, 24.564], [6.845, 5.309, 26.559], [1.587, 5.31, 26.565], [3.382, 6.384, 18.225], [7.161, 7.058, 24.74], [9.688, 0.062, 24.546], [3.437, 1.696, 22.872], [8.429, 1.718, 22.966], [9.689, 7.063, 24.548], [5.825, 6.811, 20.453], [1.531, 5.089, 19.334], [5.698, 7.057, 26.143], [8.141, -0.217, 18.944], [6.845, 1.81, 26.561], [0.44, 7.06, 26.136], [5.69, 5.254, 22.674], [3.03, 8.812, 25.048], [4.401, 8.812, 26.52], [2.438, 2.093, 19.233], [1.586, 8.81, 26.569], [2.153, 8.846, 21.095], [8.387, 5.323, 22.948], [5.07, 5.246, 18.995], [8.845, 8.81, 22.844], [9.647, 5.31, 26.502], [4.401, 5.311, 26.524], [0.75, 7.43, 21.495], [4.805, 7.01, 22.397], [8.342, 6.955, 20.51], [1.975, 5.521, 21.306], [4.131, 4.79, 20.606], [9.327, 3.528, 22.372], [8.278, 1.81, 25.028], [9.65, 0.188, 22.363], [1.913, 0.062, 24.753], [9.689, 3.558, 24.55], [3.486, 8.469, 15.828], [1.916, 7.063, 24.755], [4.439, 3.564, 24.565], [3.258, 8.883, 22.924], [9.645, 8.815, 26.502], [7.16, 0.059, 24.75], [2.409, 3.533, 21.63], [3.252, 4.004, 15.906], [0.146, 5.062, 22.0], [0.6, 8.517, 18.067], [0.552, 0.61, 14.759], [9.916, 5.26, 15.772], [5.366, 2.628, 13.913], [1.963, 5.841, 18.109], [5.052, 4.992, 15.871], [8.03, 3.278, 20.843], [6.742, 2.63, 20.33], [8.524, 1.008, 17.302], [0.825, 6.98, 18.012], [6.184, 3.584, 19.282], [3.281, 7.183, 20.987], [5.443, 2.123, 12.394], [10.058, -0.041, 13.935], [0.2, 1.01, 16.206], [5.702, 2.396, 21.477], [2.131, 8.837, 15.499], [6.001, 4.116, 13.705], [1.818, 5.099, 16.793], [3.401, 7.675, 12.911], [7.011, 8.655, 19.195], [3.43, 2.176, 18.06], [6.902, 6.212, 18.464], [2.794, 5.609, 14.302], [7.436, 4.65, 15.685], [1.145, 1.958, 14.187], [9.064, 2.8, 15.587], [4.537, 1.212, 18.125], [6.143, 1.807, 14.827], [8.921, 4.352, 15.256], [1.46, 7.813, 14.402], [3.962, 3.728, 17.886], [7.094, 7.165, 19.644], [1.924, -0.234, 14.858], [9.232, -0.135, 20.449], [3.896, 2.935, 14.21], [9.593, 2.0, 16.902], [2.674, 2.23, 16.678], [6.182, 5.222, 14.861], [6.402, 6.52, 14.24], [2.297, 6.776, 13.556]]}, "run_times": ["melt and quench of 2 cells with the learned potential PET-MAD, 64 runs (186 atoms): 3,452 to 8,199 s each on 4 vCPUs (AMD EPYC, Intel Xeon).", "r²SCAN relaxation, 126 runs (186 atoms): 158 to 898 s each on 16 vCPUs (AMD EPYC, Intel Xeon).", "HSE06 single point, 4 runs (186 atoms): 742 to 1,096 s each on 16 vCPUs (AMD EPYC)."]}